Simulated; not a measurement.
{"formula": "ScNi4Bi", "space_group": "F-43m", "property": "Bader charges", "method": {"name": "r²SCAN, with Bader's analysis of the density", "program": "our DFT code", "known_error": "In our tests on over 100 crystals, our DFT code's and VASP's mean charges of an element differed by 0.01 e in the median, and by about 0.3 e at most, in perchlorates, where our DFT code's match a calculation with all the electrons."}, "notes": ["A Bader charge is not an oxidation state: in a salt it's usually smaller, and in an alloy it also counts how the atoms share the space.", "Our own script averages the atoms' charges, and gives any maximum of the density on a bond between two like atoms of a non-metal or metalloid to those atoms.", "Electrons between the atoms, as in an electride, count as an atom's unless the density has a maximum there.", "The values leave out spin–orbit coupling."], "caution": "The crystal's structure or ground state is in some doubt; see the notes after the results.", "structure": {"cell": {"a": 6.95}, "sites": [["Sc", "4a", 0, 0, 0], ["Ni", "16e", 0.6259, 0.6259, 0.6259], ["Bi", "4c", 0.25, 0.25, 0.25]], "relaxed_in": "r²SCAN", "starting_structure": "a calculated one from the Alexandria database"}, "values": {"mean_charges_e": {"Sc": 1.56, "Ni": -0.38, "Bi": -0.03}, "mean_basin_volumes_Å3": {"Sc": 10.4, "Ni": 13.1, "Bi": 21.3}}, "ground_state": {"method": "r²SCAN", "program": "our DFT code", "energy_above_hull_meV_per_atom": 144, "magnetic_order": "ferromagnetic", "kind_of_order_is_decided_in_this_method": false}, "notes_on_the_results": {"notes": ["The remaining notes are on the crystal's structure and ground state.", "The magnetic order is undecided, since the lowest states are too close to rank with confidence. DFT often gives a metal weak moments that the real one lacks, so this one's may not be real."]}, "run_times": {"this_property": ["Our DFT code, r²SCAN single point with Bader charges (6 atoms, 1,024 k-points, spin-polarised): 49 s on 4 vCPUs (AMD EPYC)."]}}